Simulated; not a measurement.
{"formula": "K2HoWO4(PO4)", "space_group": "Ibca", "property": "band gap", "method": {"name": "HSE06, without phonons or spin–orbit coupling, but for the values that name the coupling", "program": "our DFT code"}, "notes": ["Real 4f levels can lie within the gap, and absorb light below it.", "Coordinates of k are in the reciprocal axes of the conventional cell.", "The remaining notes are on the crystal's structure and ground state.", "Ho is calculated as trivalent, with its 4f electrons held in the core, so their moment and levels are left out. Its PAW file is pslibrary's, regenerated with an added f projector that was set by agreement with VASP.", "The ground state's values with spin–orbit coupling are our DFT code's without it, plus the changes that VASP finds in r²SCAN, since our DFT code can't add it with our PAW files that hold 4f electrons in the core."], "structure": {"cell": {"a": 6.86, "b": 12.085, "c": 19.728}, "sites": [["K", "16f", 0.0299, 0.0803, 0.1563], ["Ho", "8d", 0.25, 0.324, 0], ["W", "8e", 0, 0.25, 0.3361], ["P", "8d", 0.25, 0.0691, 0], ["O", "16f", 0.0538, 0.1337, 0.7851], ["O", "16f", 0.076, 0.1502, 0.007], ["O", "16f", 0.2119, 0.2222, 0.3868], ["O", "16f", 0.2337, 0.0072, 0.5616]], "relaxed_in": "r²SCAN", "starting_structure": "a measured one from the Crystallography Open Database"}, "values": {"band_gap_eV": 6.2, "gap_type": "direct", "valence_top_at": "Γ", "conduction_bottom_at": "Γ", "least_direct_gap_eV": 6.2, "band_gap_with_spin_orbit_eV": 6.16, "least_direct_gap_with_spin_orbit_eV": 6.16}, "ground_state": {"method": "r²SCAN", "program": "our DFT code", "energy_above_hull_meV_per_atom": 0, "band_gap_eV": 5.06, "band_gap_with_spin_orbit_eV": 5.01, "magnetic_order_without_4f_moments": "none"}, "notes_on_the_results": {"notes": ["The valence bands are as high at the zone-boundary point k = (0, 0, 1), to within 0.01 eV.", "The gap with spin–orbit coupling is HSE06's, less the 0.04 eV that the coupling takes from the gap in VASP's r²SCAN on this structure. That is only an estimate. The least direct gap with it is estimated in the same way. The coupling can't be added in our DFT code, since our PAW files with 4f electrons in the core are only scalar-relativistic."], "on_the_method": {"known_error": "In our tests on 35 oxides of early transition metals to which it gave over 4 eV, HSE06's gap was always wider than the measured one, mostly an edge of absorption, by 1.0 eV on average."}}, "run_times": {"this_property": ["Our DFT code, HSE06 single point with band energies (52 atoms, 9 k-points, bands at 5 k-points): 6.1 min on 32 vCPUs (Intel Xeon)."]}}